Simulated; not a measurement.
{"formula": "Cu2GaAlSe2S2", "space_group": "C2", "property": "lattice thermal conductivity", "of": {"temperature_K": 300}, "method": {"name": "the phonons' Boltzmann equation with three-phonon, four-phonon and isotope scattering, and wave-like tunnelling between branches, on forces from r²SCAN", "program": "The DFT code, phono3py 4.13 and FourPhonon 1.3, with our own scripts for the force constants", "known_error": "In our test of r²SCAN near 300 K on 44 crystals that are bonded in three dimensions, it lay typically 13% above single crystals' measured values and 50% above polycrystals', and one in ten was off by a factor of 2."}, "notes": ["Ga and Al are ordered here on sites with like surroundings, over which a real sample may mix them at random. The conductivity is the ordered model's. Scattering by disorder is left out, so the disordered alloy's may be several times lower, above all where it mixes unlike masses.", "The conductivity is a mean over directions, for the perfect lattice as it is at 0 K, whether or not that survives to this temperature.", "The force constants were fitted to the forces in 178 randomly displaced supercells, with Born charges found by perturbation theory with r²SCAN.", "The strongest bonds set the cubic forces' share, which says little of a loosely held atom.", "The carriers' medians are weighted by the heat that each mode carries, and that of the free path needn't be the product of the other two. These medians follow whichever modes still carry the heat, so more scattering can raise them.", "Branches are counted from the lowest at each wavevector.", "The phonons' mesh has 1,386 wavevectors, and a listed mode's share of the heat is that of all its equivalent wavevectors together. The modes nearest Γ also stand for the longer waves that the mesh misses, so their shares, and those of the lowest frequencies, depend on the mesh.", "Tunnelling between branches is in the conductivity, and is left out of the shares of the heat and of the medians.", "The grains' walls are taken to scatter every phonon. The values by axis within one grain have the bulk crystal's tunnelling.", "An element's sites are numbered in the order in which the structure lists them.", "Wavevectors q are in the reciprocal axes of the conventional cell.", "The remaining notes are on the crystal's structure and ground state.", "r²SCAN puts Cu's and Ag's filled d levels too high, so such a compound's gap is typically 0.6 to 1.1 eV too narrow, and can close."], "structure": {"cell": {"a": 7.705, "b": 10.788, "c": 5.462, "beta": 135.1}, "sites": [["Cu", "2a", 0, 0, 0], ["Cu", "2b", 0, 0.2795, 0.5], ["Ga", "2a", 0, 0.5131, 0], ["Al", "2b", 0, 0.7711, 0.5], ["Se", "4c", 0.2442, 0.1417, 0.9971], ["S", "4c", 0.249, 0.8897, 0.5072]], "relaxed_in": "r²SCAN", "starting_structure": "a calculated one from the Materials Project"}, "values": {"conductivity_W_per_m_K": 6.4, "conductivity_by_axis_W_per_m_K": {"a": 6.1, "b": 6.3, "c": 6.7}, "principal_conductivities_W_per_m_K": [6.0, 6.3, 6.9], "isotopically_pure_conductivity_W_per_m_K": 6.4, "conductivity_in_100_nm_grains_W_per_m_K": 2.6, "conductivity_by_axis_within_one_100_nm_grain_W_per_m_K": {"a": 2.6, "b": 2.4, "c": 2.8}, "frequency_below_which_heat_is_carried_in_100_nm_grains_cm-1": {"50%": 48, "90%": 96}, "percent_of_heat_by_the_lowest_three_branches_in_100_nm_grains": 84, "lattice_thermal_diffusivity_mm2_per_s": 3.4, "isochoric_heat_capacity_MJ_per_m3_K": 1.88, "heat_carriers": {"median_free_path_nm": 160, "median_speed_km_per_s": 2.6, "median_lifetime_ps": 53, "percent_of_heat_capacity_that_carries_half_the_heat": 0.29}, "frequency_below_which_heat_is_carried_cm-1": {"50%": 34, "90%": 60}, "percent_of_heat_by_frequency_cm-1": {"0 to 20": 16, "20 to 30": 26, "30 to 40": 18, "40 to 50": 19, "50 to 60": 11, "60 to 70": 3, "70 to 80": 1, "80 to 90": 1, "over 90": 4}, "percent_of_heat_by_branch": {"1": 41, "2": 32, "3": 20, "4": 1, "5": 1, "6": 1, "7 to 24": 4}, "modes_that_carry_the_most_heat": [{"branch": 3, "at": "q = (0, 1/7, 0)", "equivalent_wavevectors": 2, "frequency_cm-1": 21, "speed_km_per_s": 4.8, "lifetime_ps": 260, "percent_of_heat": 4.5}, {"branch": 1, "at": "q = (0, 1/7, 0)", "equivalent_wavevectors": 2, "frequency_cm-1": 12, "speed_km_per_s": 2.8, "lifetime_ps": 480, "percent_of_heat": 3.0}, {"branch": 1, "at": "q = (1/9, 1/7, −1/9)", "equivalent_wavevectors": 4, "frequency_cm-1": 18, "speed_km_per_s": 2.6, "lifetime_ps": 200, "percent_of_heat": 2.9}, {"branch": 1, "at": "q = (1/9, 1/7, −2/99)", "equivalent_wavevectors": 4, "frequency_cm-1": 16, "speed_km_per_s": 2.4, "lifetime_ps": 260, "percent_of_heat": 2.7}, {"branch": 3, "at": "q = (1/9, 1/7, −2/99)", "equivalent_wavevectors": 4, "frequency_cm-1": 38, "speed_km_per_s": 5.0, "lifetime_ps": 54, "percent_of_heat": 2.4}, {"branch": 2, "at": "q = (0, 1/7, 1/11)", "equivalent_wavevectors": 4, "frequency_cm-1": 24, "speed_km_per_s": 2.8, "lifetime_ps": 160, "percent_of_heat": 2.4}, {"branch": 3, "at": "q = (1/9, 0, −2/99)", "equivalent_wavevectors": 2, "frequency_cm-1": 28, "speed_km_per_s": 4.8, "lifetime_ps": 92, "percent_of_heat": 2.4}, {"branch": 2, "at": "q = (1/9, 0, −2/99)", "equivalent_wavevectors": 2, "frequency_cm-1": 18, "speed_km_per_s": 2.9, "lifetime_ps": 250, "percent_of_heat": 2.2}], "heat_capacity_weighted_anharmonic_linewidth_percent_of_frequency": 2.6, "cubic_forces_at_classical_thermal_displacements_percent_of_harmonic": 21, "four_phonon_percent_of_heat_carrying_phonons_scattering": 13, "tunnelling_percent_of_conductivity": 2}, "ground_state": {"method": "r²SCAN", "program": "dft", "energy_above_hull_meV_per_atom": 30, "magnetic_order": "none"}, "notes_on_the_results": {"notes": ["The direction of the lowest principal value lies 20° from a.", "The conductivity would be 15% higher without four-phonon scattering, and unchanged in the relaxation-time approximation.", "Our own correction for the longest sound waves, which phono3py's mesh samples poorly, gives 17% of the conductivity.", "Tunnelling isn't calculated again for the mean values without four-phonon scattering, with one isotope of each element and in grains, but is held at 0.10 W/(m K).", "By the fitted force constants, the lowest optical mode at Γ is 67 cm⁻¹, with 66% of its kinetic energy on Cu (35% on Cu2 and 30% on Cu1) and 18% on Se; and the lowest mode of the waves that double the cell, at q = (1, 0, 1/2), is 57 cm⁻¹, moving the atoms mostly along a, with 42% of its kinetic energy on Cu (37% on Cu1), 42% on Se and 14% on Ga.", "A separate calculation of its harmonic spectrum, by frozen waves, found no imaginary mode at its own wavevectors."]}, "run_times": {"this_property": ["Drawing of randomly displaced supercells: 2 s on 4 vCPUs (AMD EPYC).", "r²SCAN single point, 78 runs: from 10 s (40 atoms, 9 k-points) to 24 s (40 atoms, 24 k-points) on 16 vCPUs (AMD EPYC), summing to 18 min.", "r²SCAN single point, 104 runs: from 16 s (24 atoms, 12 k-points) to 39 s (40 atoms, 2×2×2 k-mesh) on 4 vCPUs (AMD EPYC), summing to 46 min.", "r²SCAN DFPT permittivity and Born charges with their ground state (8 atoms, 128 k-points, further k-points of its own for the field's response): 56 s on 16 vCPUs (AMD EPYC).", "phono3py and FourPhonon, phonon Boltzmann transport with three-phonon scattering and randomly sampled four-phonon processes, after a fit of force constants to given forces (8 atoms, 1,386 three-phonon q-points): 4.5 min on 16 vCPUs (AMD EPYC).", "Together these used 9.3 vCPU-hours."]}}